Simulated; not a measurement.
{"formula": "Cd3Se2S", "space_group": "Cc", "property": "relaxed structure and formation energy", "method": {"name": "r²SCAN+rVV10", "program": "dft", "known_error": "On compounds with a large volume per atom in our tests, it missed measured formation enthalpies by 0.06 eV per atom and volumes by 1.7% on average. Its competing phases and elements may have used one too. Put on one zero, their energies agreed within 0.13 meV per atom in nine of ten, but about one magnetic run in fifty ended in another state."}, "notes": ["A learned potential took the relaxation's first steps, and DFT finished it. No distortion of lower symmetry was looked for, except any that an order of spins or orbitals brings, so the crystal may be unstable against one.", "The hull is built from a list of measured and predicted phases of these elements, in the same method. Most of those were relaxed by a learned potential and then loosely by DFT, which in a few left the potential's cell as it was.", "A label such as Cd1 counts that element's sites, in the structure's order.", "The formation energy is relative to hcp Cd, trigonal Se and orthorhombic S₈.", "Our list of phases has no other structure of this formula, so none was compared.", "The gap in r²SCAN+rVV10 is typically 20 to 30% too narrow, by our tests."], "structure": {"cell": {"a": 7.366, "b": 12.766, "c": 7.362, "beta": 109.42}, "sites": [["Cd", "4a", 0, 0.0779, 0], ["Cd", "4a", 0.0025, 0.2439, 0.5121], ["Cd", "4a", 0.0154, 0.4163, 0.0131], ["Se", "4a", 0.3802, 0.084, 0.1332], ["Se", "4a", 0.3814, 0.2524, 0.6327], ["S", "4a", 0.3809, 0.4185, 0.1338]], "relaxed_in": "r²SCAN+rVV10", "before_relaxation": {"source": "a calculated one from the Alexandria database", "space_group": "Cc", "cell": {"a": 7.476, "b": 12.957, "c": 7.469, "beta": 109.44}, "sites": [["Cd", "4a", 0, 0.0777, 0], ["Cd", "4a", 0.0026, 0.244, 0.5115], ["Cd", "4a", 0.016, 0.4164, 0.0125], ["Se", "4a", 0.3804, 0.084, 0.1326], ["Se", "4a", 0.3816, 0.2522, 0.6321], ["S", "4a", 0.3812, 0.4184, 0.1334]]}}, "values": {"formation_energy_eV_per_atom": -0.743, "energy_above_hull_meV_per_atom": 3, "cohesive_energy_eV_per_atom": 2.82, "band_gap_eV": 1.16, "gap_is_direct": true, "least_direct_gap_eV": 1.16, "density_g_per_cm3": 5.36, "volume_Å3_per_atom": 27.21, "magnetic_order": "none", "dimensions_of_bonding": 3, "is_polar": true, "nearest_neighbours_Å": {"Cd–S": 2.54, "Cd–Se": 2.63}, "neighbours": {"Cd1": "2 S at 2.54 Å and 2 Se at 2.64 Å [CdS₂Se₂ tetrahedron, angles 106 to 113°]", "Cd2": "1 S at 2.54 Å and 3 Se (1 at 2.63 and 2 at 2.64 Å) [CdSSe₃ tetrahedron]", "Cd3": "1 S at 2.54 Å and 3 Se at 2.64 Å [CdSSe₃ tetrahedron]", "Se1": "4 Cd at 2.64 Å", "Se2": "4 Cd (1 at 2.63 and 3 at 2.64 Å)", "S": "4 Cd at 2.54 Å"}, "lowest_mixture_of_other_formulas": [{"formula": "CdSe", "space_group": "P6_3mc", "share_of_atoms": 0.667, "formation_energy_eV_per_atom": -0.726, "structure_is_from": "the Materials Project"}, {"formula": "CdS", "space_group": "P6_3mc", "share_of_atoms": 0.333, "formation_energy_eV_per_atom": -0.786, "structure_is_from": "the Materials Project"}], "energy_above_that_mixture_meV_per_atom": 3}, "notes_on_the_results": {"notes": ["Through its 2 Se and 2 S, Cd1 shares corners with 12 Cd (Cd–S/Se–Cd 108 to 112°). Through their 3 Se and 1 S, Cd2 and Cd3 each share corners with 12 Cd (Cd–S/Se–Cd 108 to 112°).", "The relaxed crystal is itself among the listed phases, one from Alexandria.", "No moments survive from a start with parallel spins.", "The band gap is direct, at Γ."]}, "run_times": {"relaxation_and_ground_state": ["The learned potential PET-MAD, first guess at the structure, which DFT may not use (12 atoms): 12 s on 4 vCPUs (AMD EPYC).", "r²SCAN+rVV10 single point, 2 runs (12 atoms): 66 s (5×5×5 k-mesh) and 69 s (3×3×3 k-mesh, spin-polarised) on 4 vCPUs.", "r²SCAN+rVV10 relaxation (12 atoms, 3×3×3 k-mesh, 4 steps): 35 s on 4 vCPUs (Intel Xeon Platinum 8375C).", "r²SCAN+rVV10 single point with band energies, 2 runs (12 atoms, 3×3×3 k-mesh): 19 s (bands at 11 k-points) and 50 s (bands at 78 k-points) on 4 vCPUs (Intel Xeon 6975P-C).", "Together these used 17 vCPU-minutes."]}}